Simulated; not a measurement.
{"formula": "ScNbRu2", "space_group": "Fm-3m", "property": "relaxed structure and formation energy", "method": {"name": "r²SCAN", "program": "dft", "known_error": "On alloys and other crystals with few anions or none in our tests, it missed measured formation enthalpies by 0.05 eV per atom and volumes by 1.5% on average. Its competing phases and elements may have used one too. Put on one zero, their energies agreed within 0.13 meV per atom in nine of ten, but about one magnetic run in fifty ended in another state."}, "notes": ["A learned potential took the relaxation's first steps, and DFT finished it. No distortion of lower symmetry was looked for, except any that an order of spins or orbitals brings, so the crystal may be unstable against one.", "The hull is built from a list of measured and predicted phases of these elements, in the same method. Most of those were relaxed by a learned potential and then loosely by DFT, which in a few left the potential's cell as it was.", "In our tests the cohesive energies of 22 transition metals missed by 0.4 eV per atom on average, and a compound carries its elements' errors in proportion.", "The states at the Fermi level are averaged over about 0.1 eV.", "The formation energy is relative to hcp Sc (ferromagnetic in r²SCAN, unlike the real metal; the moments lower that metal by about 40 meV per Sc atom), bcc Nb and hcp Ru.", "Our list of phases has no other structure of this formula, so none was compared.", "The relaxed crystal is itself among the listed phases, one from the Materials Project."], "structure": {"cell": {"a": 6.337}, "sites": [["Sc", "4a", 0, 0, 0], ["Nb", "4b", 0.5, 0.5, 0.5], ["Ru", "8c", 0.25, 0.25, 0.25]], "relaxed_in": "r²SCAN", "before_relaxation": {"source": "a calculated one from the Materials Project", "space_group": "Fm-3m", "cell": {"a": 6.356}, "sites": [["Sc", "4a", 0, 0, 0], ["Nb", "4b", 0.5, 0.5, 0.5], ["Ru", "8c", 0.25, 0.25, 0.25]]}}, "values": {"formation_energy_eV_per_atom": -0.595, "energy_above_hull_meV_per_atom": 0, "cohesive_energy_eV_per_atom": 6.36, "band_gap_eV": 0.0, "states_at_fermi_level_per_eV_per_atom": 0.13, "unenhanced_sommerfeld_coefficient_mJ_per_K2_per_mol_of_atoms": 0.3, "density_g_per_cm3": 8.87, "volume_Å3_per_atom": 15.91, "magnetic_order": "none", "dimensions_of_bonding": 3, "is_polar": false, "nearest_neighbours_Å": {"Nb–Ru": 2.74, "Sc–Ru": 2.74}, "neighbours": {"Sc": "8 Ru at 2.74 Å and 6 Nb at 3.17 Å", "Nb": "8 Ru at 2.74 Å and 6 Sc at 3.17 Å", "Ru": "4 Nb at 2.74 Å, 4 Sc at 2.74 Å and 6 Ru at 3.17 Å"}, "lowest_mixture_of_other_formulas": [{"formula": "Sc2NbRu3", "space_group": "Cmmm", "share_of_atoms": 0.75, "formation_energy_eV_per_atom": -0.63, "structure_is_by_analogy": true}, {"formula": "NbRu", "space_group": "Immm", "share_of_atoms": 0.25, "formation_energy_eV_per_atom": -0.309, "structure_is_by_analogy": true}], "energy_above_that_mixture_meV_per_atom": -45}, "notes_on_the_results": {"notes": ["No lower state came from starting with parallel spins.", "It has no gap, as the valence and conduction bands overlap, by at least 0.48 eV."]}, "run_times": {"relaxation_and_ground_state": ["r²SCAN single point, 4 runs (4 atoms): from 3 s (5×5×5 k-mesh, spin-polarised) to 5 s (8×8×8 k-mesh, spin-polarised, light settings) on 4 vCPUs, summing to 14 s.", "r²SCAN relaxation, 2 runs (4 atoms): 5 s (8×8×8 k-mesh, 4 steps) and 11 s (15×15×15 k-mesh, 5 steps) on 4 vCPUs.", "r²SCAN single point with band energies, 4 runs (4 atoms, 9×9×9 k-mesh): from 3 s (bands at 16 k-points) to 8 s (bands at 379 k-points) on 4 vCPUs, summing to 21 s.", "Together these used 3.4 vCPU-minutes."]}}